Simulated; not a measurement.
{"material": "amorphous Zr₅₄Hf₃₈Lu₈ oxide", "nominal_atomic_percent": {"Hf": 12.84, "Lu": 2.7, "O": 66.22, "Zr": 18.24}, "how_its_cells_were_made": "The learned potential PET-MAD-S 1.6 cooled 6 melts of about 99 atoms (starting temperature 4300 to 4400 K) at 95 to 280 K/ps, with its pressure corrected to DFT's, to 45% of their starting temperature, and then to 300 K in a few ps. VASP, in r²SCAN+rVV10 without spin, then relaxed each glass's atoms and volume at 0 K. Springs kept the hot anions from pairing. So fast a quench leaves more disorder than a real glass has, and the composition may really crystallise or unmix.", "cell": "Number 1 of 6. One cell's values scatter about the glass's.", "atoms_in_the_cell": {"Hf": 13, "Lu": 2, "O": 65, "Zr": 18}, "structure": {"method": "A learned potential's quench, last relaxed in r²SCAN+rVV10 by our DFT code.", "cubic_cell_side_angstrom": 10.632, "positions_angstrom": {"Hf": [[9.52, 4.77, 1.21], [1.28, 5.44, 4.24], [3.16, 2.52, 2.53], [5.37, 5.47, 5.68], [6.93, 3.19, 10.41], [4.54, 7.78, 2.88], [2.81, 8.98, 10.48], [0.94, 5.91, 9.04], [6.95, 8.25, 6.8], [7.87, 0.02, 9.91], [5.85, 10.48, 1.81], [7.86, 5.49, 8.43], [5.73, 2.3, 4.51]], "Lu": [[2.71, 3.7, 6.76], [8.68, 1.47, 2.45]], "O": [[10.13, 5.59, 5.33], [10.12, 8.56, 2.84], [7.32, 1.43, 0.73], [6.31, 9.54, 0.02], [5.06, 6.06, 3.81], [6.46, 7.11, 1.98], [0.96, 4.21, 7.97], [2.99, 5.65, 5.41], [4.08, 9.15, 1.46], [6.71, 1.17, 3.26], [5.1, 0.89, 6.21], [2.71, 9.47, 7.08], [2.16, 1.42, 6.47], [1.31, 7.35, 0.15], [3.86, 1.39, 4.05], [9.07, 6.78, 0.72], [0.89, 9.43, 9.54], [5.9, 9.2, 3.39], [6.63, 5.66, 10.37], [7.34, 2.18, 6.03], [6.94, 7.35, 8.65], [9.72, 0.18, 0.56], [5.18, 7.66, 6.15], [5.07, 3.74, 0.29], [6.41, 4.0, 8.47], [8.89, 4.05, 7.27], [7.94, 9.86, 1.99], [1.45, 10.46, 4.61], [0.72, 1.55, 9.27], [0.17, 5.49, 2.54], [10.25, 1.64, 6.76], [1.16, 7.55, 5.08], [10.0, 2.7, 1.17], [7.19, 9.89, 5.53], [3.42, 8.75, 4.5], [7.42, 9.97, 7.95], [6.81, 4.27, 4.45], [4.82, 3.54, 6.01], [3.08, 0.14, 9.63], [10.22, 9.57, 7.0], [4.21, 5.72, 7.51], [1.38, 3.53, 5.03], [2.47, 4.41, 2.78], [7.59, 4.03, 1.64], [9.71, 6.49, 8.21], [9.49, 2.86, 4.1], [2.36, 7.13, 2.75], [8.76, 8.85, 9.99], [1.43, 9.8, 1.45], [0.48, 4.82, 0.04], [3.86, 2.74, 8.3], [4.92, 3.46, 3.02], [4.42, 1.24, 1.4], [1.26, 1.67, 2.79], [4.03, 7.72, 9.53], [5.88, 1.51, 9.42], [8.44, 1.56, 8.63], [2.38, 2.65, 0.6], [8.76, 4.12, 9.82], [7.18, 5.92, 6.51], [9.29, 0.27, 4.4], [1.52, 7.13, 7.58], [4.2, 6.11, 1.22], [8.54, 7.85, 5.5], [2.75, 5.27, 9.84]], "Zr": [[5.79, 5.04, 2.06], [0.54, 1.69, 4.81], [8.16, 9.24, 3.85], [8.61, 4.17, 5.32], [10.29, 8.7, 0.65], [4.61, 5.82, 9.5], [0.76, 1.29, 0.77], [3.08, 7.51, 6.35], [10.04, 2.92, 8.52], [1.4, 8.88, 3.38], [5.74, 2.27, 7.56], [8.49, 0.48, 6.57], [3.9, 1.9, 10.12], [3.4, 0.04, 5.52], [2.13, 5.63, 1.23], [7.25, 7.63, 0.18], [10.29, 7.48, 6.46], [1.14, 10.6, 7.93]]}}, "density": {"method": "The volume that VASP's r²SCAN+rVV10 gave after the learned potential's quench.", "known_error": "It was 4% from the measured density (root mean square) in 45 oxide glasses and dense films.", "g_per_cm3": 7.39}, "thermal_conductivity": {"method": "Calculated by the harmonic theory of Allen and Feldman, in r²SCAN+rVV10 without spin, by our plane-wave PAW DFT code. That relaxed the cell's atoms again at its volume, to 0.003 eV/Å, and found its force constants by perturbation theory, at 500 eV and Γ. They were interpolated to 4×4×4 wavevectors, with the long-ranged forces of the Born charges. A mode's diffusivity sums its couplings to the others by the heat flux, and we gave that sum's delta function a Gaussian's standard deviation of 1.1 meV, which is four spacings of the lower half of the modes. The modes have Bose–Einstein statistics, and the structure is frozen at every temperature. Anharmonicity, the long free paths of sound waves, any electrons' heat and a film's interfaces are left out.", "known_error": "It usually reads low, and it failed its check on films. For about 55 bulk oxide glasses at room temperature, it gave a median 0.8 of the measured value, and 0.65 to 1.1 for eight in ten. About a quarter of those were measured as diffusivities, which we multiplied by our own heat capacities. For 19 oxide and nitride films the median was 0.8 too, but that range was 0.5 to 1.6, and it predicted the changes between one laboratory's films no better than assuming none. In–Zn and In–Ga–Zn oxides read 0.45 to 0.75, and no oxide of Hf or Zr could be checked. Other temperatures are nearly unchecked, and the cold values can be much lower still, as Si₃N₄'s was at 100 K.", "at_300_k_w_per_m_k": 0.937, "along_x_y_and_z_at_300_k_w_per_m_k": [0.923, 0.928, 0.959], "by_temperature_w_per_m_k": {"100 K": 0.443, "150 K": 0.631, "200 K": 0.769, "250 K": 0.867, "300 K": 0.937, "400 K": 1.02, "500 K": 1.07, "600 K": 1.1}}, "dielectric_response": {"method": "Perturbation theory in r²SCAN+rVV10 by our DFT code, on a shifted 2×2×2 mesh, with the ions' part from the harmonic modes at Γ. One soft mode can dominate that part in a cell.", "known_error": "These weren't themselves checked against measurements. In 356 oxide cells both constants were a median 2% above those of a method in VASP, whose static constant erred by about 25% against measured oxides. That one was 1.6 to 1.8 times too high for five of nine films with much La or Zr, and only 0.4 to 0.6 of the four highest measured constants, those of Nb₂O₅, SrTa₂O₆, LaLuO₃ and a bismuth borate.", "electronic_dielectric_constant": 4.63, "static_dielectric_constant": 24.2, "mean_born_charges_e": {"Hf": 5.12, "Lu": 3.88, "O": -2.58, "Zr": 5.2}}, "notes_on_the_results": {"remarks": ["2 of the 6 melts showed Bragg peaks at first, and ended amorphous only when cooled again, faster."]}, "run_times": ["r²SCAN+rVV10 relaxation, perturbation theory with a field and Allen–Feldman sums in our DFT code (98 atoms): 808 s on 16 vCPUs (AMD EPYC)."]}